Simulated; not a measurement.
{"formula": "KAsO3", "space_group": "P2_12_12_1", "property": "band gap", "method": {"name": "HSE06, without phonons or spin–orbit coupling, but for the values that name the coupling", "program": "dft", "known_error": "In our tests on crystals other than halides to which it gave 4 to 6 eV, HSE06 missed 14 measured band gaps by 0.4 eV on average, nearly always too narrow, and 28 edges of absorption by as much, either way."}, "notes": ["HSE06's band edges were sought on its k-mesh, at points where the ground state's bands lie at or near their edges, and where its own levels pointed to a narrower gap. So a place that symmetry doesn't fix is usually taken from those bands, and is only rough.", "Coordinates of k are in the reciprocal axes of the conventional cell.", "The remaining notes are on the crystal's structure and ground state.", "A real form can lie above another if it is made at high pressure or temperature. DFT can also misrank two forms, as r²SCAN puts rutile above anatase, and hcp Co above bcc."], "values": {"band_gap_eV": 5.4, "gap_type": "indirect", "valence_top_at": "near k = (0.44, 0, 0)", "conduction_bottom_at": "Γ", "least_direct_gap_eV": 5.46, "least_direct_gap_at": "Γ", "band_gap_with_spin_orbit_eV": 5.4}, "structure": {"cell": {"a": 4.601, "b": 5.917, "c": 12.908}, "sites": [["K", "4a", 0.2109, 0.1836, 0.141], ["As", "4a", 0.1623, 0.809, 0.922], ["O", "4a", 0.2117, 0.2794, 0.5459], ["O", "4a", 0.2218, 0.0802, 0.9081], ["O", "4a", 0.2314, 0.6216, 0.832]], "relaxed_in": "r²SCAN", "starting_structure": "a calculated one from the Materials Project"}, "ground_state": {"method": "r²SCAN", "program": "dft", "energy_above_hull_meV_per_atom": 10, "band_gap_eV": 4.18, "magnetic_order": "none"}, "notes_on_the_results": {"notes": ["Spin–orbit coupling doesn't change the gap in r²SCAN on this structure, and so is taken not to change HSE06's.", "The remaining notes are on the crystal's structure and ground state.", "The crystal lies 10 meV per atom above another structure of this formula, a measured one (COD 4511758) in space group Pbcn."]}, "run_times": {"this_property": ["HSE06 single point with band energies (20 atoms, 18 k-points, bands at 7 k-points): 43 s on 16 vCPUs (AMD EPYC).", "r²SCAN+SOC single point with band energies (20 atoms, 24 k-points, with a search for the band edges over many further k-points): 79 s on 16 vCPUs (AMD EPYC).", "Together these used 33 vCPU-minutes.", "Of these, the runs added for a study of the band edges with spin–orbit coupling (methods run: r²SCAN+SOC) used 21 vCPU-minutes.", "A calculation may also rest on runs that weren't added for it."]}}